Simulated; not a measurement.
{"formula": "Au2Ga", "space_group": "Cmc2_1", "property": "Seebeck coefficient against doping and temperature", "of": {"carriers": "holes"}, "method": {"name": "Boltzmann equation at a constant relaxation time, on r²SCAN's bands with spin–orbit coupling", "program": "The DFT code and BoltzTraP2 26.3.1", "known_error": "In our tests on six undoped semimetals at 300 K, it had the wrong sign in four, and missed the measured coefficients by 9 to 177 μV/K. In later tests with the DFT code on ScAs and WSi₂, whose bands overlap by over 1 eV, it had the right signs, and missed their small coefficients by up to 7 μV/K. Our only test on a doped crystal whose bands overlap by over 0.1 eV in r²SCAN was Cu₃SbSe₄, which is really a semiconductor, and there it missed measured coefficients by up to 340 μV/K."}, "notes": ["Each mass is that of one parabolic band with as many holes and the same conductivity or Seebeck coefficient. Those are of the holes alone, and count the undoped crystal's own among them.", "The values without an axis are for grains of all orientations side by side.", "While one sign of carrier conducts, the coefficient depends on how the relaxation time changes with energy, and not on its length. The second set of values has scattering in proportion to the density of states, which in doped crystals missed measurements by more, nearly always falling short, and sometimes had the wrong sign. Among undoped semimetals it had the measured sign in CoSi, NbP, NbAs, TaAs and ScAs, but on r²SCAN's bands not in Fe₂VAl.", "Doping only moves the Fermi level in the static crystal's bands, which is crude at 10²¹ per cm³. Phonon drag and polarons are left out, and whether the crystal can be so doped or so heated isn't calculated.", "The remaining notes are on the crystal's structure and ground state.", "A real form can lie above another if it is made at high pressure or temperature. DFT can also misrank two forms, as r²SCAN puts rutile above anatase, and hcp Co above bcc."], "caution": "Some of these results are doubtful; see the notes after them.", "structure": {"cell": {"a": 3.362, "b": 17.85, "c": 6.875}, "sites": [["Au", "4a", 0, 0.0356, 0], ["Au", "4a", 0, 0.1771, 0.4011], ["Au", "4a", 0, 0.3298, 0.5458], ["Au", "4a", 0, 0.4137, 0.1761], ["Ga", "4a", 0, 0.2098, 0.7709], ["Ga", "4a", 0, 0.4405, 0.8035]], "relaxed_in": "r²SCAN", "starting_structure": "a measured one from the Crystallography Open Database"}, "values": {"seebeck_coefficient_microvolt_per_K": null}, "ground_state": {"method": "r²SCAN", "program": "dft", "energy_above_hull_meV_per_atom": 20, "magnetic_order": "none"}, "notes_on_the_results": {"notes": ["The interpolation misses further points by about 14 meV and puts a band edge 56 meV beyond every calculated level, which is more than our check allows. So the figures are only a guide, and aren't counted as this crystal's values.", "The undoped crystal's own electrons and holes change the coefficient by 10 μV/K or more up to 10²¹ per cm³ at 300 K, up to 10²¹ at 600 K and up to 10²¹ at 900 K, and the second set's often at heavier doping and lower temperature too. Those values hang on the overlap, and on giving electrons and holes the same relaxation time. r²SCAN can close a real gap.", "The bands have an overlap of 1.43 eV, against an overlap of 1.38 eV without spin–orbit coupling. A narrow gap or an overlap can change much with the method, and these results with it.", "Within 0.3 eV of their top, the valence bands have maxima at a point near k = (0.23, 0.01, 0.5) (2 valleys, 0.01 eV lower), at a point near k = (0.22, 0, 0.5) (2 valleys, in one spin–orbit branch, 0.08 eV lower) and at a point near k = (0.22, 0, 0.5) (2 valleys, in one spin–orbit branch, 0.11 eV lower). Here k is in the reciprocal axes of the conventional cell. Valleys with a barrier of under 15 meV between them count as one. Where the coupling parts the spins, a valley that is named for a point may lie beside it.", "BoltzTraP2 interpolated the bands from 815 k-points that symmetry leaves distinct, and misses further points in and around the overlap by about 14 meV.", "If the real crystal has a gap, even HSE06 may leave it too narrow or closed, since the structure was relaxed without one, which can move the bonds that set it.", "The undoped values hang on the overlap, and the coefficient above all on the assumption that electrons and holes have the same relaxation time.", "The highest power factor is sought among the dopings of 10¹⁷ to 10²¹ per cm³ that give the coefficient the carriers' own sign, and leave the Fermi level within 0.5 eV of the overlap. At 300, 600 and 900 K it is still rising at one of those limits. At 300, 600 and 900 K its coefficient is under 100 μV/K in size, so the carriers' own conduction of heat would leave a poor thermoelectric.", "The remaining notes are on the crystal's structure and ground state.", "Another structure of this formula, one from Alexandria in space group P2_1/m, lies 18 meV per atom below the crystal."]}, "run_times": {"this_property": ["r²SCAN+SOC single point with band energies, 7 runs (12 atoms, 288 k-points): from 73 s (bands at 51 k-points) to 1.7 min (bands at 137 k-points) on 16 vCPUs (AMD EPYC), summing to 11 min.", "BoltzTraP2, band interpolation and Boltzmann transport (12 atoms, 26 bands, 815 irreducible k-points): 38 s on 4 vCPUs (AMD EPYC).", "BoltzTraP2, band interpolation and search for valleys (12 atoms, 26 bands, 815 irreducible k-points): 40 s on 4 vCPUs (AMD EPYC).", "Together these used 3.0 vCPU-hours."]}}